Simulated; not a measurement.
{"formula": "Hf2Co2Sn", "space_group": "P4/mbm", "property": "orbital make-up of the electronic states", "method": {"name": "r²SCAN, with Löwdin's projections of the states", "program": "our DFT code", "known_error": "In our tests on 61 crystals, our DFT code and VASP agreed within 0.05 eV on a centre and 1 point on a share nine times in ten, but another choice of orbitals often changes a share by 10 to 60% of itself, and typically moves a centre by 0.1 eV, or by 0.3 for an early metal's d and 0.7 for a metal's p."}, "notes": ["Our DFT code projects the states on free atoms' orbitals, made orthogonal by Löwdin's method, and our own script averages over energy, so counts and shares are approximate.", "A shell's centre is the mean energy of the middle 80% of its filled states, over all its element's atoms, and its marks are the means around their 10% and 90% points. Its count includes its share of the bonds, so a formally empty shell has one too.", "Energies are from the Fermi level, and states are counted down to −12 eV, or −17 for Hf 5d, Sn 5s and Sn 5p. A shell may have gaps between its marks, so its centre is a mean and needn't be a level. Weight in a distant band can pull a mark far out, and the centre too.", "Densities of states are of both spins, and are converged to about 5%, except beside narrow peaks and in dips. Those at the Fermi level are averaged over about 0.1 eV, so beside a steep edge they take in its tail.", "The rest of the states lies in shells that aren't named, such as most elements' outer s, or in no orbital, as between the atoms. Most metals' empty p shells aren't projected on, so their neighbours' counts and shares take in part of that weight.", "These states are calculated without spin–orbit coupling, which would split Hf 5d and Sn 5p.", "The remaining notes are on the crystal's structure and ground state.", "r²SCAN puts the magnetic metals Cr, Fe and Co too low in energy beside many of their compounds, so one that has been made can seem unstable, most of all where that element is among its competing phases.", "r²SCAN can give a metal moments that are too large, or that the real one lacks, and can choose the wrong order."], "structure": {"cell": {"a": 7.106, "c": 3.351}, "sites": [["Hf", "4g", 0.1711, 0.6711, 0], ["Co", "4h", 0.38, 0.88, 0.5], ["Sn", "2b", 0, 0, 0.5]], "relaxed_in": "r²SCAN", "starting_structure": "a calculated one from the Alexandria database"}, "values": {"filled_shells": {"Hf 5d": {"electrons_per_atom": 3.2, "centre_eV": -2.61, "lower_mark_eV": -5.4, "upper_mark_eV": -0.6}, "Co 3d": {"electrons_per_atom": 7.8, "centre_eV": -2.45, "lower_mark_eV": -4.0, "upper_mark_eV": -1.1}, "Sn 5s": {"electrons_per_atom": 1.3, "centre_eV": -8.53, "lower_mark_eV": -10.0, "upper_mark_eV": -4.3}, "Sn 5p": {"electrons_per_atom": 3.0, "centre_eV": -3.69, "lower_mark_eV": -6.4, "upper_mark_eV": -1.1}}, "states_at_the_fermi_level_per_eV_per_atom": 0.24, "mean_states_per_eV_per_atom_in_ranges_from_the_fermi_level": {"−1.5 to 0 eV": 0.76, "−0.3 to 0 eV": 0.27, "0 to 0.3 eV": 0.37, "0 to 1.5 eV": 0.65}, "shares_at_the_fermi_level_percent": {"Hf 5d": 42, "Co 3d": 34, "Sn 5p": 8, "Sn 5s": 1, "the rest": 14}, "states_at_the_fermi_level_per_eV_per_atom_of_its_element": {"Hf 5d": 0.25, "Co 3d": 0.2, "Sn 5s": 0.012, "Sn 5p": 0.099}}, "ground_state": {"method": "r²SCAN", "program": "our DFT code", "energy_above_hull_meV_per_atom": 33, "magnetic_order": "antiferromagnetic"}, "notes_on_the_results": {"notes": ["Within 1.5 eV of the Fermi level the density of states, per eV and atom and averaged over about 0.1 eV, is highest (1.32) at −1.20 eV. Within 1.5 eV of the Fermi level it is lowest (0.22) at −0.05 eV."]}, "run_times": {"this_property": ["Our DFT code, r²SCAN single point with density of states (10 atoms, 275 k-points, 2,000-point k-mesh for the density of states, spin-polarised): 2.4 min on 16 vCPUs (Intel Xeon)."]}}